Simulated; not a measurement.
{"formula": "Tl2SeO4", "space_group": "Pnma", "property": "the elastic constants, and the bulk, shear and Young's moduli, in a hybrid", "method": {"name": "small strains in a hybrid, starting from the crystal as relaxed in r²SCANh", "program": "dft", "run_in": "r²SCANh", "as_run": ["The DFT code strained the relaxed crystal in r²SCANh. Its stresses are corrected for a coarse k-mesh by runs of r²SCAN."], "by_quantity": ["bulk modulus: r²SCANh, Hill's mean"], "in_general": "The crystal is strained slightly along each independent direction, in the hybrid that relaxed it and its own magnetic order. Each cell's atoms are relaxed on a coarse k-mesh, and r²SCAN's change of stress on a fine one corrects for that, except in a magnetic or correlated insulator, or where a strain nearly closes r²SCAN's gap. The moduli are Hill's means at 0 K. The DFT code relaxes the crystal and each strained cell's atoms, and gives the stresses. Our own scripts combine them and fit the constants."}, "notes": ["The DFT code strained the relaxed crystal in r²SCANh. Its stresses are corrected for a coarse k-mesh by runs of r²SCAN."], "structure": {"cell": {"a": 8.045, "b": 5.863, "c": 11.273}, "sites": [["Tl", "4c", 0.0113, 0.25, 0.2257], ["Tl", "4c", 0.324, 0.25, 0.9223], ["Se", "4c", 0.3004, 0.25, 0.5715], ["O", "4c", 0.2585, 0.25, 0.4282], ["O", "4c", 0.5009, 0.25, 0.5963], ["O", "8d", 0.2172, 0.0183, 0.6285]], "relaxed_in": "r²SCANh", "starting_structure": "a measured one from the Crystallography Open Database"}, "values": {"bulk_modulus_in_GPa": 23, "shear_modulus_in_GPa": 7, "Young's_modulus_in_GPa": 19}, "notes_on_the_results": {"notes": ["Elastic constants in GPa (atoms relaxed under strains of about 1%, x along a and y in the plane of a and b): C₁₁ = 29.9, C₁₂ = 18.2, C₁₃ = 15.3, C₂₂ = 42.6, C₂₃ = 23.1, C₃₃ = 27.7, C₄₄ = 5.4, C₅₅ = 6.7, C₆₆ = 8.7.", "A polycrystal, by Hill's mean: bulk modulus 22.8 GPa, shear modulus 6.9 GPa, Young's modulus 18.7 GPa, Poisson's ratio 0.36.", "Held at r²SCANh's lattice and not its own, and with its atoms relaxed, r²SCAN gives a bulk modulus of 23.3 GPa and a shear modulus of 7.2 GPa."]}, "run_times": {"this_calculation": ["r²SCAN relaxation in a fixed cell for the elastic constants, 7 runs (28 atoms, 36 k-points): from 17 s (6 steps) to 34 s (7 steps) on 16 vCPUs (AMD EPYC), summing to 3.2 min.", "r²SCANh relaxation in a fixed cell for the elastic constants, 6 runs (28 atoms, 8 k-points): from 21 s (4 steps) to 1.9 min (6 steps) on 16 vCPUs, summing to 5.7 min.", "r²SCAN single point for the elastic constants, 6 runs (28 atoms, 8 k-points): 16 to 22 s each on 4 vCPUs (Intel Xeon), summing to 1.8 min.", "r²SCAN single point for the elastic constants, 6 runs (28 atoms, 36 k-points): 6 to 24 s each on 16 vCPUs, summing to 72 s.", "Together these used 2.8 vCPU-hours."]}}